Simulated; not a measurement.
{"fragment": "I", "formula": "I", "face": "tetragonal WSi₂(112)", "about": "Part of a network of reactions for the thermal atomic layer deposition of WSi2 on itself. The slab was cut from the crystal at rev-vdW-DF2's lattice (a = 3.226, c = 7.858 Å), and is 8.4 Å thick, with its lowest 57% of atoms held and Si outermost. In rev-vdW-DF2 it had the lowest surface energy of 19 endings of 9 low-index faces that aren't polar, each in its smallest cell, at chemical potentials midway between those of the film's equilibria with its two neighbouring solids. In rev-vdW-DF2's tests of this slab with Cl, CO and an adatom, a finer k-mesh than the energies' moved an energy of adsorption by up to 0.005 eV (0.3%), a wider cell (where the site was the same) by 0.04 eV (2.4%), and more held layers by 0.09 eV (5.5%), where the percentages are of those energies' mean size. Its outer atoms shift off their symmetric places, in patterns that lie within 0.02 eV a cell of one another. The film is taken to be this form of the crystal, though it may grow in another, or be amorphous.", "method": "Plane-wave PAW DFT. rev-vdW-DF2 made the structures and vibrations, from starts that learned potentials proposed, and r²SCAN+rVV10, optB88-vdW and RPBE are single points on those structures. optB88-vdW is close kin to rev-vdW-DF2, so their agreement shows little, and RPBE has no dispersion, so it binds large fragments too weakly. A star marks what is adsorbed. Each fragment is alone in its cell on a clean face, where a film that grows is crowded and rough. Energies are electronic, with no zero-point energy unless they say so. The slab is W24Si60, with its lowest 48 atoms held, in a cell of 1.24 nm² by 25 Å, with a dipole correction. Its k-mesh is 2×2 shifted for structures and 3×3 for energies, which are extrapolated from a Gaussian smearing of 0.2 eV. Each energy had a search for lower electronic states. rev-vdW-DF2's also tested for a magnet, and the other methods have spin only where it found one. Free molecules and solids were relaxed in rev-vdW-DF2 too, in cells and meshes of their own, and each method has one cutoff for them and the slab. Atoms count as bonded within 1.22 times the sum of their covalent radii plus 0.1 Å, and hollows of different stacking aren't told apart. Wavenumbers are with the slab held still, so by the reduced mass the stretch of a bond to one of its atoms is too low, by up to about half where that atom is much the lighter.", "search": "The learned potential PET-MAD relaxed 32 starts, which were made by docking it at random sites. Another learned potential relaxed 48 more starts. DFT relaxed 2 of the proposed structures.", "known_errors": ["Against 9 binding energies of H, O and small molecules on Ru, Rh and Ir, derived from measurements, the mean absolute error was 0.33 eV (29% of the mean size) in rev-vdW-DF2, 0.49 (43%) in r²SCAN+rVV10, 0.33 (29%) in optB88-vdW and 0.29 (25%) in RPBE. In rev-vdW-DF2, all of them were too strong. RPBE's error is mostly that of NH₃ and two alkanes, which it binds too weakly or not at all. In rev-vdW-DF2, 7 differences between them of over 0.2 eV (0.61 on average) were 25% off, and 100% had the right sign. So rev-vdW-DF2 missed our pass mark (0.2 eV and 25%, with differences under 50% off and 85% right in sign). Trends between faces are barely tested. No measured case had a halogen, a precursor or a large ligand, or was on Mo or a compound.", "A random 75 early fragments were searched again, about three times as hard and from another seed. In rev-vdW-DF2 that found a state over 0.1 eV lower (3% of a mean formation energy) in 6 of them, by at most 0.8 eV. The larger ones among them had had about 50 to 65 starts on PET-MAD, where later ones have 112."], "adsorption_energy_eV": {"reaction": "I(g) → I*", "unpaired_electrons_in_the_gas": 1, "rev-vdW-DF2": -2.75, "r²SCAN+rVV10": -2.84, "optB88-vdW": -2.76, "RPBE": -2.35, "range": "0.49 eV, 18% of their mean size (0.09 eV without RPBE)", "signs": "agree"}, "formation_energy_eV": {"reaction": "HI(g) → I* + 0.5 H2(g)", "rev-vdW-DF2": -1.62, "r²SCAN+rVV10": -1.75, "optB88-vdW": -1.68, "RPBE": -1.32, "range": "0.43 eV, 27% of their mean size (0.13 eV without RPBE)", "signs": "agree"}, "desorption": {"about": "Whole, by detailed balance with an ideal gas, assuming that every collision sticks with no barrier, on 15 sites a nm². It may react sooner. The adsorbate's atoms vibrate harmonically on a rigid slab, with imaginary modes and those under 50 cm⁻¹ raised to that, which understates the entropy of what is loosely bound.", "°C": [200, 300, 400], "rev-vdW-DF2_zero_point_change_on_adsorbing_eV": 0.01, "free_energy_of_adsorption_at_10_Pa_eV": {"rev-vdW-DF2": [-1.76, -1.56, -1.35], "r²SCAN+rVV10": [-1.85, -1.65, -1.45], "optB88-vdW": [-1.77, -1.56, -1.36], "RPBE": [-1.36, -1.16, -0.95]}, "log10_rate_constant_per_s": {"rev-vdW-DF2": [-14.9, -9.9, -6.4], "r²SCAN+rVV10": [-15.9, -10.7, -7.0], "optB88-vdW": [-15.0, -9.9, -6.4], "RPBE": [-10.7, -6.4, -3.4], "range": [5.2, 4.3, 3.6], "range_without_RPBE": [1.0, 0.8, 0.6]}}, "in_rev-vdW-DF2": {"bonded": "I to 1 Si", "bonds_to_the_slab_Å": {"I1–Si(s)": [2.51]}, "bader_charge_e": -0.46, "work_function_eV": {"clean": 4.63, "with_it": 4.84}, "largest_move_of_a_slab_atom_Å": 0.09, "wavenumbers_cm-1": "27 32 133", "structure_Å": "I1 0.00 0.00 2.59; Si(s) 0.06 -0.05 0.08"}, "run_times": ["a search for a fragment's poses with the learned potential PET-MAD (85 atoms): 53 s on 16 vCPUs (AMD EPYC).", "relaxations with a learned potential, and not DFT (85 atoms): 9 s on one shared H100.", "rev-vdW-DF2 relaxation of a slab, 3 runs (84 to 85 atoms): 26 to 80 s each on 16 vCPUs (AMD EPYC, Intel Xeon).", "rev-vdW-DF2 single point on a slab, with a search for lower electronic states, 3 runs (84 to 85 atoms): 16 to 231 s each on 16 vCPUs (AMD EPYC).", "r²SCAN+rVV10 single point on a slab, with a search for lower electronic states, 2 runs (84 to 85 atoms): 82 to 502 s each on 16 vCPUs (AMD EPYC, Intel Xeon).", "optB88-vdW single point on a slab, with a search for lower electronic states, 2 runs (84 to 85 atoms): 29 to 40 s each on 16 vCPUs (AMD EPYC).", "RPBE single point on a slab, with a search for lower electronic states, 2 runs (84 to 85 atoms): 19 to 25 s each on 16 vCPUs (AMD EPYC).", "rev-vdW-DF2 force constants of an adsorbate by finite differences in the DFT code (85 atoms): 85 s on 16 vCPUs (AMD EPYC)."]}